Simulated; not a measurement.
{"formula": "Zn2AlO2N", "space_group": "Cmc2_1", "property": "Bader charges", "method": {"name": "r²SCAN, with Bader's analysis of the density", "program": "our DFT code", "known_error": "In our tests on over 100 crystals, our DFT code's and VASP's mean charges of an element differed by 0.01 e in the median, and by about 0.3 e at most, in perchlorates, where our DFT code's match a calculation with all the electrons."}, "notes": ["A Bader charge is not an oxidation state: in a salt it's usually smaller, and in an alloy it also counts how the atoms share the space.", "Our own script averages the atoms' charges, and gives any maximum of the density on a bond between two like atoms of a non-metal or metalloid to those atoms.", "The remaining notes are on the crystal's structure and ground state.", "The gap of an oxide of Zn, Cd, In or tetravalent Sn in r²SCAN is often half the real one."], "structure": {"cell": {"a": 9.463, "b": 5.531, "c": 5.169}, "sites": [["Zn", "8b", 0.1594, 0.1751, 0], ["Al", "4a", 0, 0.3406, 0.4963], ["O", "8b", 0.1551, 0.1761, 0.6045], ["N", "4a", 0, 0.3548, 0.1405]], "relaxed_in": "r²SCAN", "starting_structure": "a calculated one from the Alexandria database"}, "values": {"mean_charges_e": {"Zn": 1.22, "Al": 2.52, "O": -1.46, "N": -2.05}, "mean_basin_volumes_Å3": {"Zn": 10.6, "Al": 3.7, "O": 13.5, "N": 15.9}}, "ground_state": {"method": "r²SCAN", "program": "our DFT code", "energy_above_hull_meV_per_atom": 9, "magnetic_order": "none"}, "run_times": {"this_property": ["Our DFT code, r²SCAN single point with Bader charges (12 atoms, 288 k-points): 19 s on 4 vCPUs (AMD EPYC)."]}}